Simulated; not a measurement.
{"formula": "Rb3Ir2H9", "space_group": "P6_3/mmc", "property": "orbital make-up of the electronic states", "method": {"name": "r²SCAN, with Löwdin's projections of the states", "program": "our DFT code", "known_error": "In our tests on 61 crystals, our DFT code and VASP agreed within 0.05 eV on a centre and 1 point on a share nine times in ten, but another choice of orbitals often changes a share by 10 to 60% of itself, and typically moves a centre by 0.1 eV, or by 0.3 for an early metal's d and 0.7 for a metal's p."}, "notes": ["Our DFT code projects the states on free atoms' orbitals, made orthogonal by Löwdin's method, and our own script averages over energy, so counts and shares are approximate.", "A shell's centre is the mean energy of the middle 80% of its filled states, over all its element's atoms, and its marks are the means around their 10% and 90% points. Its count includes its share of the bonds, so a formally empty shell has one too.", "Energies are from the valence-band top, and states are counted down to −12 eV, or −17 for Rb 4p. A shell may have gaps between its marks, so its centre is a mean and needn't be a level. Weight in a distant band can pull a mark far out, and the centre too.", "The shares of the highest filled and the lowest empty state are means over any states that are degenerate with them. Those within 0.3 eV can differ, since a flatter band nearby can outweigh that state.", "The rest of the states lies in shells that aren't named, such as most elements' outer s, or in no orbital, as between the atoms. Most metals' empty p shells aren't projected on, so their neighbours' counts and shares take in part of that weight.", "These states are calculated without spin–orbit coupling, which would split Ir 5d and Rb 4p.", "The remaining notes are on the crystal's structure and ground state.", "The gap in r²SCAN is typically 20 to 30% too narrow, by our tests."], "values": {"filled_shells": {"Rb 4p": {"electrons_per_atom": 6.0, "centre_eV": -10.49, "lower_mark_eV": -10.7, "upper_mark_eV": -10.3}, "Ir 5d": {"electrons_per_atom": 8.1, "centre_eV": -1.79, "lower_mark_eV": -5.3, "upper_mark_eV": -0.1}, "H 1s": {"electrons_per_atom": 1.2, "centre_eV": -3.27, "lower_mark_eV": -6.2, "upper_mark_eV": -1.7}}, "shares_within_0.3_eV_of_the_valence_band_top_percent": {"Ir 5d": 95, "H 1s": 1, "the rest": 4}, "shares_within_0.3_eV_of_the_conduction_band_bottom_percent": {"Ir 5d": 37, "H 1s": 30, "the rest": 33}, "shares_of_the_highest_filled_state_percent": {"Ir 5d": 91, "H 1s": 1, "the rest": 7}, "shares_of_the_lowest_empty_state_percent": {"Ir 5d": 39, "H 1s": 25, "the rest": 36}}, "structure": {"cell": {"a": 5.959, "c": 14.922}, "sites": [["Rb", "2b", 0, 0, 0.25], ["Rb", "4f", "1/3", "2/3", 0.0859], ["Ir", "4f", "1/3", "2/3", 0.6656], ["H", "6h", 0.5347, 0.0694, 0.25], ["H", "12k", 0.2152, 0.4304, 0.5952]], "relaxed_in": "r²SCAN", "starting_structure": "a calculated one from the Alexandria database"}, "ground_state": {"method": "r²SCAN", "program": "our DFT code", "energy_above_hull_meV_per_atom": 0, "magnetic_order": "none"}, "notes_on_the_results": {"notes": ["The highest energy at which Rb 4p holds most of the states is −10.29 eV, and the next band begins 3.00 eV above that."]}, "run_times": {"this_property": ["Our DFT code, r²SCAN single point with density of states (28 atoms, 75 k-points, 484-point k-mesh for the density of states): 29 s on 16 vCPUs (Intel Xeon)."]}}